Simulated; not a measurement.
{"formula": "BaAcO2Br", "space_group": "I4mm", "property": "orbital make-up of the electronic states", "method": {"name": "r²SCAN+rVV10, with Löwdin's projections of the states", "program": "our DFT code", "known_error": "In our tests on 61 crystals, our DFT code and VASP agreed within 0.05 eV on a centre and 1 point on a share nine times in ten, but another choice of orbitals often changes a share by 10 to 60% of itself, and typically moves a centre by 0.1 eV, or by 0.3 for an early metal's d and 0.7 for a metal's p."}, "notes": ["Our DFT code projects the states on free atoms' orbitals, made orthogonal by Löwdin's method, and our own script averages over energy, so counts and shares are approximate.", "A shell's centre is the mean energy of the middle 80% of its filled states, over all its element's atoms, and its marks are the means around their 10% and 90% points. Its count includes its share of the bonds, so a formally empty shell has one too.", "What a shell has below the lowest energy that is counted, as in the 2s bands of N, O and F, is left out, so its count can be short.", "Energies are from the valence-band top, and states are counted down to −12 eV, or −17 for Ba 5p. A shell may have gaps between its marks, so its centre is a mean and needn't be a level. Weight in a distant band can pull a mark far out, and the centre too.", "The shares of the highest filled and the lowest empty state are means over any states that are degenerate with them. Those within 0.3 eV can differ, since a flatter band nearby can outweigh that state.", "The empty d shell of Ba is projected on for the shares, and not for the counts.", "The d shells of Ba and Ac are wide enough to take in part of the neighbours' states, so their weight in the filled states can be too high.", "The f shell of Ac is empty in the free atom, so its count is mixed in from other states, and its weight in the filled states depends much on the projection.", "These states are calculated without spin–orbit coupling, which would split Ba 5p and Br 4p.", "The remaining notes are on the crystal's structure and ground state.", "The gap in r²SCAN+rVV10 is typically 20 to 30% too narrow, by our tests."], "caution": "Some of these results are doubtful; see the notes after them.", "values": {"filled_shells": {"Ba 5p": {"electrons_per_atom": 5.8, "centre_eV": -10.36, "lower_mark_eV": -11.0, "upper_mark_eV": -9.1}, "Ac 6d": {"electrons_per_atom": 1.3, "centre_eV": -1.63, "lower_mark_eV": -5.3, "upper_mark_eV": -0.7}, "Ac 5f": {"electrons_per_atom": 0.5, "centre_eV": -1.11, "lower_mark_eV": -5.5, "upper_mark_eV": -0.2}, "O 2p": {"electrons_per_atom": 4.9, "centre_eV": -0.9, "lower_mark_eV": -1.9, "upper_mark_eV": -0.2}, "Br 4p": {"electrons_per_atom": 5.5, "centre_eV": -2.48, "lower_mark_eV": -3.0, "upper_mark_eV": -1.6}}, "shares_within_0.3_eV_of_the_valence_band_top_percent": {"O 2p": 85, "Ac 5f": 5, "Ba 5d": 3, "Ac 6d": 2, "Br 4p": 2, "the rest": 5}, "shares_within_0.3_eV_of_the_conduction_band_bottom_percent": {"Ac 6d": 17, "Ba 5d": 14, "O 2p": 2, "Br 4p": 1, "the rest": 65}, "shares_of_the_highest_filled_state_percent": {"O 2p": 87, "Ac 5f": 5, "Ba 5d": 2, "Br 4p": 1, "the rest": 5}, "shares_of_the_lowest_empty_state_percent": {"Ac 6d": 14, "Ba 5d": 9, "Ac 5f": 1, "the rest": 76}}, "structure": {"cell": {"a": 4.261, "c": 13.604}, "sites": [["Ba", "2a", 0, 0, 0], ["Ac", "2a", 0, 0, 0.3175], ["O", "4b", 0, 0.5, 0.3971], ["Br", "2a", 0, 0, 0.659]], "relaxed_in": "r²SCAN+rVV10", "starting_structure": "a calculated one from the Alexandria database"}, "ground_state": {"method": "r²SCAN+rVV10", "program": "our DFT code", "energy_above_hull_meV_per_atom": 35, "magnetic_order": "none"}, "notes_on_the_results": {"notes": ["The highest energy at which Ba 5p holds most of the states is −9.88 eV, and the next band begins 6.70 eV above that.", "The rest of the states lies in shells that aren't named, such as most elements' outer s, or in no orbital, as between the atoms. At the conduction-band bottom it is so large that the named shells are a poor description. Most metals' empty p shells aren't projected on, so their neighbours' counts and shares take in part of that weight."]}, "run_times": {"this_property": ["Our DFT code, r²SCAN+rVV10 single point with density of states, 2 runs (5 atoms, 6×6×6 k-mesh, 14×14×14 k-mesh for the density of states): 10 to 33 s each on 16 vCPUs.", "Of these, the runs added for the analysis of the shells (methods run: r²SCAN+rVV10) used 8.8 vCPU-minutes.", "Of these, the runs added for the analysis of the band edges (methods run: r²SCAN+rVV10) used 2.7 vCPU-minutes.", "A calculation may also rest on runs that weren't added for it."]}}